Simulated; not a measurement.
{"formula": "Li2GeO3", "space_group": "Cmc2_1", "property": "the optical frequencies, with the atoms that move in each", "method": {"name": "lattice dynamics at Γ, starting from the crystal as relaxed in optB88-vdW", "program": "VASP 6.6.1", "run_in": "optB88-vdW", "as_run": ["VASP calculated the vibrations at Γ from displacements in optB88-vdW, for the relaxed crystal."], "in_general": "The harmonic frequencies at the zone centre of the primitive cell are calculated in the ground state's own method and magnetic order, for a metal or an insulator. They leave out the longitudinal shift, anharmonicity and the rest of the zone, so they can't show that a crystal is stable. Against 15 or more crystals' measurements, r²SCAN's and HSE06's highest frequency was typically 2 or 3% off, more if soft. Our DFT code gives the force constants, or VASP the forces on displaced atoms, from which our own scripts take them. The scripts impose the crystal's symmetry and the acoustic sum rule, and find the modes."}, "notes": ["VASP calculated the vibrations at Γ from displacements in optB88-vdW, for the relaxed crystal."], "values": {"lowest_optical_vibration_at_Γ_in_cm⁻¹": 149, "highest_vibration_at_Γ_without_the_longitudinal_shift_in_cm⁻¹": 775}, "structure": {"cell": {"a": 9.621, "b": 5.474, "c": 4.902}, "sites": [["Li", "8b", 0.175, 0.1588, 0], ["Ge", "4a", 0, 0.3201, 0.4906], ["O", "4a", 0, 0.3622, 0.8637], ["O", "8b", 0.1545, 0.1803, 0.3956]], "relaxed_in": "optB88-vdW", "starting_structure": "a measured one from the Crystallography Open Database"}, "notes_on_the_results": {"notes": ["Optical vibrations at Γ in cm⁻¹, each with the element that has the largest share of its kinetic energy: 149 (62% Ge), 165 (53% Ge), 243 (89% O), 244 (73% Ge), 253 (87% O), 256 (41% O), 277 (55% O), 287 (63% O), 295 (77% O), 312 (63% O), 343 (69% Li), 363 (70% Li), 368 (61% Li), 371 (54% Li), 382 (60% O), 387 (64% O), 389 (62% O), 434 (72% Li), 451 (77% Li), 457 (83% Li), 470 (78% O), 489 (81% Li), 496 (92% Li), 498 (91% Li), 499 (74% Li), 500 (81% Li), 537 (80% O), 630 (94% O), 671 (89% O), 754 (96% O), 773 (91% O), 775 (79% O), 775 (79% O). In a polar crystal these are the transverse frequencies.", "Each element's frequency in cm⁻¹, if one of its atoms moved in every primitive cell, all in step, with the other atoms held, as a root mean square over sites and directions: Li 420, Ge 345 and O 491. The root mean square of all the frequencies at Γ, with the three acoustic ones as zero, is 446 cm⁻¹."]}, "run_times": {"this_calculation": ["VASP, optB88-vdW forces in one displaced cell for Γ phonons, 20 runs (12 atoms, 72 k-points): 62 s to 2.5 min each on 16 vCPUs, summing to 38 min."]}}